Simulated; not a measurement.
{"formula": "Ba4NiAu", "space_group": "C2/c", "property": "electric field gradients and quadrupole couplings", "method": {"name": "r²SCAN", "program": "our DFT code", "known_error": "These runs use's own PAW data, which differ from the ground state's."}, "notes": ["The gradients are for atoms at rest. Vzz is the tensor's principal value of largest size. A coupling is the size of eQVzz/h, for the isotope's tabulated quadrupole moment Q (Stone, IAEA, INDC(NDS)-0833, 2021). A site's number counts its element's sites in the structure's order.", "Spin–orbit coupling is left out, which can move the gradients at and beside Au. In our tests it moved some heavy elements' by next to nothing, and Bi's in Bi₂Se₃ by over half."], "caution": "Some of these results are doubtful; see the notes after them.", "structure": {"cell": {"a": 10.016, "b": 15.869, "c": 7.815, "beta": 128.36}, "sites": [["Ba", "8f", 0.1721, 0.2249, 0.1754], ["Ba", "8f", 0.2547, 0.4767, 0.246], ["Ni", "4e", 0, 0.1009, 0.25], ["Au", "4e", 0, 0.6261, 0.25]], "relaxed_in": "r²SCAN", "starting_structure": "a calculated one from the Alexandria database"}, "values": {"sites": {"Ba1": {"Vzz_1e21_V_per_m2": 3.96, "asymmetry": 0.51, "isotope": "137Ba", "quadrupole_coupling_size_MHz": 22.6, "highest_NQR_line_MHz": 11.8}, "Ba2": {"Vzz_1e21_V_per_m2": 2.61, "asymmetry": 0.63, "isotope": "137Ba", "quadrupole_coupling_size_MHz": 14.9, "highest_NQR_line_MHz": 7.93}, "Ni": {"Vzz_1e21_V_per_m2": -5.88, "asymmetry": 0.56, "isotope": "61Ni", "quadrupole_coupling_size_MHz": 23.0, "highest_NQR_line_MHz": 12.1}, "Au": {"Vzz_1e21_V_per_m2": 7.03, "asymmetry": 0.44, "Vzz_axis": "at 28° to its shortest bond (to Ba)", "isotope": "197Au", "quadrupole_coupling_size_MHz": 92.9, "highest_NQR_line_MHz": 47.9}}}, "ground_state": {"method": "r²SCAN", "program": "our DFT code", "energy_above_hull_meV_per_atom": 88, "magnetic_order": "none"}, "notes_on_the_results": {"notes": ["By Löwdin's projections in our DFT code, Au's d orbitals hold 9.70 electrons, and dxy + dx²−y² − (dxz + dyz)/2 − dz² is +0.01, with z along the axis of Vzz. These counts move charge from anions to cations, so they compare only between sites with like neighbours, and to about 0.03 electron. A positive imbalance makes Vzz more positive, but uneven p orbitals, which aren't counted, often outweigh it.", "The gradient at Au is less sure than the known error says. Those of linear gold(I) were 11 to 38% too small, and those of square-planar gold(III) up to 1.9 mm/s off, most of all where the measured one is near zero.", "The gradient at Ni is less sure than the known error says. In our repeats of gradients over 0.3 × 10²¹ V/m² that passed our other checks, our DFT code's and VASP's sizes differed by over a quarter at 17 of 48 sites of Ni, against 4% of the sites of most other elements.", "At Ba1, Ba2 and Ni, a coarser mesh of k-points may change the gradient by up to a quarter, or by 0.04 × 10²¹ V/m² where it is small.", "The remaining notes are on the crystal's structure and ground state.", "The crystal's relaxation moved far from the starting structure."]}, "run_times": {"this_property": ["Our DFT code, r²SCAN single point with electric field gradients (12 atoms, 384 k-points): 81 s on 4 vCPUs (Intel Xeon).", "Our DFT code, r²SCAN single point with electric field gradients on a coarser k-mesh as a check (12 atoms, 192 k-points): 66 s on 4 vCPUs (Intel Xeon).", "Our DFT code, r²SCAN single point (12 atoms, 192 k-points): 29 s on 16 vCPUs (Intel Xeon).", "Together these used 18 vCPU-minutes."]}}